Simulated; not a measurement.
{"formula": "K3Fe2Se4", "space_group": "Pnma", "property": "phonon spectrum", "method": {"name": "harmonic phonons by finite displacements in r²SCAN+rVV10", "program": "The DFT code for the forces and phonopy 4.13 for the interpolation, with our own scripts for the force constants and sums", "known_error": "In our tests of r²SCAN on magnetic insulators, mostly with a U, the highest optical frequency at Γ, without any longitudinal shift, was typically 1% from the measured one and at worst 35% (17 crystals), and the entropy, which lacks the spins' part, up to 22% too low (4)."}, "notes": ["The force constants are from frozen waves at 8 distinct wavevectors, on a superlattice that is at least 14 Å across.", "The LO–TO splitting is from Born charges and ε∞ found by perturbation theory with PBEsol+U, on the crystal as relaxed in PBEsol+U, with a U of 3.5 eV on Fe, so the longitudinal modes and the highest frequency are less sure than the rest.", "The sums over the modes are given whether or not the crystal survives to each temperature, and leave out anharmonicity, thermal expansion and the spins' part.", "An instability between the calculated wavevectors could be missed, as could a weak one to a uniform strain.", "The Debye temperature is that of a Debye spectrum with the same mean frequency, and can lie far from the usual one, which rests on the sound waves.", "The dispersion's lines are in the reciprocal axes of the conventional cell, and run from Γ up to the wave that doubles the primitive cell. A point with * is interpolated, which is least sure for the lowest branches, and can make a real mode imaginary. At ζ = 0 the longitudinal modes have their shift for that direction. Only the lowest and the highest modes are listed, and … stands for the rest.", "Wavevectors q are in the reciprocal axes of the conventional cell.", "The remaining notes are on the crystal's structure and ground state.", "Without a U, the gap in r²SCAN+rVV10 of a compound with moments on an open d shell can be several times too narrow.", "r²SCAN+rVV10 can choose the wrong magnetic order, or give one to a crystal that really has none."], "values": {"has_imaginary_modes": false, "highest_frequency_cm-1": 288, "optical_frequencies_at_gamma_cm-1": [39, 48, 50, 50, 50, 53, 56, 58, 60, 61, 62, 64, 66, 67, 73, 74, 74, 75, 79, 81, 82, 84, 85, 86, 87, 87, 88, 90, 91, 91, 91, 92, 92, 95, 96, 96, 97, 97, 102, 102, 104, 105, 106, 107, 108, 110, 113, 113, 114, 114, 115, 117, 117, 120, 120, 123, 128, 131, 132, 133, 134, 135, 135, 140, 144, 144, 146, 150, 151, 151, 152, 155, 159, 165, 168, 172, 174, 186, 189, 202, 204, 204, 205, 206, 208, 209, 209, 213, 214, 223, 223, 236, 241, 252, 254, 257, 259, 262, 263, 264, 266, 278, 285, 286, 288], "frequencies_at_zone_boundary_cm-1": {"q = (0, 0, 1/2)": [24, 24, 27, 27, 43, 43, 48, 48, 56, 56, 62, 62, 63, 63, 67, 67, 68, 68, 71, 71, 77, 77, 80, 80, 84, 84, 86, 86, 87, 87, 90, 90, 90, 90, 94, 94, 95, 95, 96, 96, 104, 104, 106, 106, 107, 107, 108, 108, 109, 109, 114, 114, 115, 115, 116, 116, 123, 123, 126, 126, 132, 132, 133, 133, 136, 136, 142, 142, 145, 145, 149, 149, 153, 153, 159, 159, 170, 170, 171, 171, 188, 188, 204, 204, 204, 204, 207, 207, 209, 209, 214, 214, 223, 223, 238, 238, 256, 256, 258, 258, 263, 263, 264, 264, 284, 284, 288, 288], "q = (0, 1/2, 0)": [28, 28, 30, 30, 45, 45, 49, 49, 58, 58, 59, 59, 61, 61, 64, 64, 74, 74, 74, 74, 76, 76, 80, 80, 81, 81, 84, 84, 84, 84, 90, 90, 92, 92, 93, 93, 98, 98, 98, 98, 101, 101, 101, 101, 104, 104, 108, 108, 113, 113, 114, 114, 116, 116, 120, 120, 121, 121, 123, 123, 130, 130, 133, 133, 134, 134, 142, 142, 145, 145, 149, 149, 149, 149, 163, 163, 165, 165, 173, 173, 194, 194, 194, 194, 205, 205, 206, 206, 215, 215, 216, 216, 227, 227, 239, 239, 253, 253, 258, 258, 264, 264, 265, 265, 281, 281, 287, 287], "q = (1/2, 0, 1/2)": [34, 34, 39, 39, 45, 45, 54, 54, 59, 59, 61, 61, 63, 63, 67, 67, 67, 67, 68, 68, 74, 74, 77, 77, 79, 79, 82, 82, 85, 85, 87, 87, 89, 89, 95, 95, 97, 97, 97, 97, 98, 98, 101, 101, 108, 108, 110, 110, 110, 110, 118, 118, 118, 118, 120, 120, 122, 122, 126, 126, 135, 135, 139, 139, 139, 139, 140, 140, 149, 149, 149, 149, 156, 156, 157, 157, 162, 162, 168, 168, 186, 186, 205, 205, 206, 206, 206, 206, 209, 209, 213, 213, 223, 223, 237, 237, 252, 252, 256, 256, 266, 266, 269, 269, 281, 281, 288, 288], "q = (1/2, 0, 0)": [36, 36, 41, 41, 44, 44, 53, 53, 58, 58, 59, 59, 61, 61, 65, 65, 68, 68, 73, 73, 75, 75, 77, 77, 78, 78, 80, 80, 90, 90, 91, 91, 91, 91, 92, 92, 95, 95, 96, 96, 100, 100, 102, 102, 102, 102, 110, 110, 112, 112, 113, 113, 119, 119, 121, 121, 123, 123, 127, 127, 134, 134, 139, 139, 140, 140, 142, 142, 149, 149, 149, 149, 155, 155, 157, 157, 162, 162, 168, 168, 186, 186, 205, 205, 206, 206, 206, 206, 209, 209, 213, 213, 223, 223, 237, 237, 252, 252, 256, 256, 266, 266, 271, 271, 281, 281, 288, 288], "q = (0, 1/2, 1/2)": [36, 36, 37, 37, 38, 38, 41, 41, 56, 56, 60, 60, 64, 64, 65, 65, 75, 75, 76, 76, 76, 76, 80, 80, 82, 82, 85, 85, 85, 85, 87, 87, 91, 91, 93, 93, 94, 94, 96, 96, 100, 100, 106, 106, 106, 106, 109, 109, 110, 110, 112, 112, 116, 116, 119, 119, 121, 121, 126, 126, 130, 130, 133, 133, 135, 135, 141, 141, 147, 147, 149, 149, 150, 150, 164, 164, 165, 165, 173, 173, 192, 192, 196, 196, 205, 205, 206, 206, 215, 215, 216, 216, 230, 230, 232, 232, 255, 255, 258, 258, 264, 264, 264, 264, 282, 282, 287, 287], "q = (1/2, 1/2, 0)": [41, 41, 41, 41, 49, 49, 49, 49, 59, 59, 59, 59, 62, 62, 62, 62, 68, 68, 68, 68, 76, 76, 76, 76, 80, 80, 80, 80, 86, 86, 86, 86, 92, 92, 92, 92, 98, 98, 98, 98, 103, 103, 103, 103, 109, 109, 109, 109, 112, 112, 112, 112, 118, 118, 118, 118, 124, 124, 124, 124, 135, 135, 135, 135, 138, 138, 138, 138, 149, 149, 149, 149, 158, 158, 158, 158, 165, 165, 165, 165, 195, 195, 195, 195, 205, 205, 205, 205, 215, 215, 215, 215, 228, 228, 228, 228, 254, 254, 254, 254, 269, 269, 269, 269, 284, 284, 284, 284], "q = (1/2, 1/2, 1/2)": [42, 42, 42, 42, 50, 50, 50, 50, 57, 57, 57, 57, 62, 62, 62, 62, 72, 72, 72, 72, 72, 72, 72, 72, 80, 80, 80, 80, 86, 86, 86, 86, 92, 92, 92, 92, 101, 101, 101, 101, 102, 102, 102, 102, 106, 106, 106, 106, 113, 113, 113, 113, 120, 120, 120, 120, 125, 125, 125, 125, 135, 135, 135, 135, 138, 138, 138, 138, 149, 149, 149, 149, 157, 157, 157, 157, 165, 165, 165, 165, 195, 195, 195, 195, 205, 205, 205, 205, 215, 215, 215, 215, 228, 228, 228, 228, 254, 254, 254, 254, 268, 268, 268, 268, 284, 284, 284, 284]}, "dispersion_cm-1": {"(ζ, 0, 0)": {"ζ = 0": [0, 0, 0, 39, 48, 50, 50, 50, 53, 56, 58, 60, 61, 62, 64, 66, 67, "…", 273, 278, 285, 286, 288], "ζ = 1/4*": [21, 22, 37, 40, 46, 47, 50, 51, 54, 55, 59, 59, 62, 62, 64, 65, "…", 273, 278, 284, 286, 288], "ζ = 1/2": [36, 36, 41, 41, 44, 44, 53, 53, 58, 58, 59, 59, 61, 61, 65, 65, 68, 68, 73, 73, 75, 75, 77, 77, 78, 78, 80, 80, 90, 90, "…", 256, 256, 266, 266, 271, 271, 281, 281, 288, 288]}, "(0, ζ, 0)": {"ζ = 0": [0, 0, 0, 39, 48, 50, 50, 51, 53, 56, 58, 60, 61, 62, 65, 66, 67, "…", 265, 278, 285, 286, 288], "ζ = 1/4*": [14, 15, 25, 40, 43, 45, 48, 52, 52, 57, 60, 60, 62, 64, 66, "…", 265, 278, 284, 286, 288], "ζ = 1/2": [28, 28, 30, 30, 45, 45, 49, 49, 58, 58, 59, 59, 61, 61, 64, 64, 74, 74, 74, 74, 76, 76, 80, 80, 81, 81, 84, 84, 84, 84, "…", 258, 258, 264, 264, 265, 265, 281, 281, 287, 287]}, "(0, 0, ζ)": {"ζ = 0": [0, 0, 0, 39, 48, 50, 50, 50, 53, 56, 58, 60, 61, 62, 64, 66, 67, "…", 265, 284, 285, 286, 288], "ζ = 1/4*": [12, 14, 23, 34, 39, 49, 49, 54, 55, 55, 60, 61, 62, 62, 65, "…", 265, 284, 285, 287, 288], "ζ = 1/2": [24, 24, 27, 27, 43, 43, 48, 48, 56, 56, 62, 62, 63, 63, 67, 67, 68, 68, 71, 71, 77, 77, 80, 80, 84, 84, 86, 86, 87, 87, "…", 258, 258, 263, 263, 264, 264, 284, 284, 288, 288]}}, "density_of_states": {"bin_width_cm-1": 20, "percent_of_modes": [0, 3, 7, 13, 14, 14, 10, 8, 4, 3, 8, 4, 4, 4, 4]}, "mean_frequency_cm-1": 136, "mean_frequency_by_element_cm-1": {"K": 113, "Fe": 190, "Se": 126}, "debye_temperature_of_the_mean_frequency_K": 261, "widest_gap_cm-1": 11, "branch_groups": [{"branches": 80, "range_cm-1": [0, 174], "kinetic_energy_percent": {"Se": 46, "K": 44, "Fe": 10}}, {"branches": 16, "range_cm-1": [185, 241], "kinetic_energy_percent": {"Fe": 51, "Se": 46}}, {"branches": 12, "range_cm-1": [251, 288], "kinetic_energy_percent": {"Fe": 64, "Se": 35}}], "zero_point_energy_meV_per_atom": 25.3, "vibrational_free_energy_meV_per_atom": {"50 K": 24, "100 K": 19, "200 K": -6, "298 K": -41, "600 K": -194, "1000 K": -457}, "vibrational_entropy_J_per_K_mol_atoms": {"50 K": 5.9, "100 K": 15.8, "200 K": 30.1, "298 K": 39.4, "600 K": 56.5, "1000 K": 69.1}, "isochoric_heat_capacity_J_per_K_mol_atoms": {"50 K": 10.2, "100 K": 18.1, "200 K": 22.7, "298 K": 23.9, "600 K": 24.7, "1000 K": 24.8}, "isochoric_specific_heat_at_298_K_J_per_g_K": 0.394, "mean_on_site_force_constant_N_per_m": {"K": 32, "Fe": 139, "Se": 96}, "rms_displacement_along_one_axis_at_298_K_Å": {"K": 0.152, "Fe": 0.116, "Se": 0.127}, "rms_displacement_along_one_axis_at_0_K_Å": {"K": 0.066, "Fe": 0.048, "Se": 0.048}, "rms_displacement_by_axis_at_298_K_Å": {"K": {"a": 0.15, "b": 0.16, "c": 0.148}, "Fe": {"a": 0.118, "b": 0.11, "c": 0.121}, "Se": {"a": 0.127, "b": 0.125, "c": 0.128}}}, "structure": {"cell": {"a": 7.434, "b": 11.078, "c": 11.983}, "sites": [["K", "4c", 0.0848, 0.25, 0.2359], ["K", "8d", 0.0703, 0.0703, 0.8654], ["Fe", "8d", 0.0468, 0.1296, 0.5295], ["Se", "4c", 0.3037, 0.25, 0.4654], ["Se", "4c", 0.4025, 0.25, 0.8291], ["Se", "8d", 0.1573, 0.557, 0.6121]], "relaxed_in": "r²SCAN+rVV10", "starting_structure": "a measured one from the Crystallography Open Database"}, "ground_state": {"method": "r²SCAN+rVV10", "program": "dft", "energy_above_hull_meV_per_atom": 0, "magnetic_order": "antiferromagnetic"}, "notes_on_the_results": {"notes": ["The optical frequencies at Γ are without the shift of the longitudinal modes, which takes none above the highest.", "The zone's boundary is listed only where a wave doubles the cell. The softest mode there has 59% of its kinetic energy on Se, 21% on Fe and 20% on K, and moves the atoms mostly along b.", "The forces are those of its calculated antiferromagnetic order at 0 K."]}, "run_times": {"this_property": ["r²SCAN+rVV10 single point, 132 runs (spin-polarised): from 58 s (36 atoms, 32 k-points) to 10 min (72 atoms, 16 k-points) on 16 vCPUs, summing to 11 h.", "PBEsol+U single point (36 atoms, 12 k-points, spin-polarised): 52 s on 4 vCPUs (Intel Xeon).", "PBEsol+U single point (36 atoms, 54 k-points, spin-polarised): 1.8 min on 16 vCPUs (Intel Xeon).", "PBEsol+U relaxation (36 atoms, 12 k-points, spin-polarised, 5 steps): 74 s on 16 vCPUs (Intel Xeon).", "PBEsol+U single point with band energies, 3 runs (36 atoms, 54 k-points, spin-polarised): from 2.2 min (bands at 16 k-points) to 7.5 min (bands at 47 k-points) on 16 vCPUs (Intel Xeon), summing to 14 min.", "PBEsol+U DFPT permittivity and Born charges with their ground state (36 atoms, 24 k-points, further k-points of its own for the field's response, spin-polarised): 10 min on 16 vCPUs (Intel Xeon).", "phonopy, phonon spectrum and thermal properties from given force constants (36 atoms): 7 s on 4 vCPUs (AMD EPYC).", "phonopy, phonon density of states from given force constants (36 atoms): 3 s on 4 vCPUs (AMD EPYC).", "phonopy, phonon dispersion from given force constants (36 atoms): 3 s on 4 vCPUs (AMD EPYC).", "Together these used 185 vCPU-hours."]}}